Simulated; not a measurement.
{"formula": "Sc5Co4Sn", "space_group": "P4/mmm", "property": "magnetic moments under pressure", "method": {"name": "r²SCAN, from cells of slightly less and more volume with the shape and atoms relaxed, at 0 K", "program": "dft", "known_error": "In our tests of r²SCAN on three strongly magnetic metals, the net moment's fall with pressure was within 12% of the measured one in two of them, but three times too small in YFe₂, and in 29 crystals whose d ln m/d ln V was 1 or more, another meta-GGA found no magnetic order in half, and typically differed by a factor of two in the rest."}, "notes": ["The values leave out spin–orbit coupling.", "The remaining notes are on the crystal's structure and ground state.", "r²SCAN puts the magnetic metals Cr, Fe and Co too low in energy beside many of their compounds, so one that has been made can seem unstable, most of all where that element is among its competing phases.", "r²SCAN can give a metal moments that are too large, or that the real one lacks, and can choose the wrong order."], "values": {"log_moment_slope_with_log_volume": 1.65, "hydrostatic_bulk_modulus_GPa": 92.9}, "structure": {"cell": {"a": 3.204, "c": 16.566}, "sites": [["Sc", "1a", 0, 0, 0], ["Sc", "2g", 0, 0, 0.1873], ["Sc", "2g", 0, 0, 0.3732], ["Co", "2h", 0.5, 0.5, 0.0945], ["Co", "2h", 0.5, 0.5, 0.2861], ["Sn", "1d", 0.5, 0.5, 0.5]], "relaxed_in": "r²SCAN", "starting_structure": "a calculated one from the Alexandria database"}, "ground_state": {"method": "r²SCAN", "program": "dft", "energy_above_hull_meV_per_atom": 50, "magnetic_order": "ferromagnetic"}, "notes_on_the_results": {"notes": ["With 2% less and more volume (steps of 0.02 in ln V), and the shape and atoms relaxed, in the same magnetic order, the pressure changes by +1.94 and −1.78 GPa, which is a bulk modulus of 92.9 GPa. Each 1% of volume changes a by 0.34% and c by 0.33%.", "The integral of the spin density's size, which is 0.91 μB per atom, changes by −3.33% when squeezed and by +3.26% when stretched, so d ln m/d ln V is 1.65. The net moment changes by +0.015 and −0.012 μB per formula unit."]}, "run_times": {"this_property": ["r²SCAN relaxation in a fixed cell, 5 runs (10 atoms, 484 k-points, spin-polarised): from 11 s (1 step) to 44 s (4 steps) on 16 vCPUs, summing to 2.2 min."]}}